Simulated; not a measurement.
{"formula": "V2WSi2", "space_group": "P4/mbm", "property": "relaxed structure and formation energy", "method": {"name": "r²SCAN", "program": "dft", "known_error": "On alloys and other crystals with few anions or none in our tests, it missed measured formation enthalpies by 0.05 eV per atom and volumes by 1.5% on average. Its competing phases and elements may have used any of our builds. Put on one zero, their energies agreed within 0.13 meV per atom in nine of ten, but about one magnetic run in fifty ended in another state."}, "notes": ["A learned potential took the relaxation's first steps, and DFT finished it. No distortion of lower symmetry was looked for, except any that an order of spins or orbitals brings, so the crystal may be unstable against one.", "The values with spin–orbit coupling rest on a further run, with no atom moved. All the others leave it out.", "The hull is built from a list of measured and predicted phases of these elements, in the same method. Most of those were relaxed by a learned potential and then loosely by DFT, which in a few left the potential's cell as it was.", "In our tests the cohesive energies of 22 transition metals missed by 0.4 eV per atom on average, and a compound carries its elements' errors in proportion.", "The states at the Fermi level are averaged over about 0.1 eV.", "The formation energy is relative to bcc V, bcc W and diamond Si.", "Our list of phases has no other structure of this formula, so none was compared."], "values": {"formation_energy_eV_per_atom": -0.404, "energy_above_hull_meV_per_atom": 97, "cohesive_energy_eV_per_atom": 5.73, "band_gap_eV": 0.0, "states_at_fermi_level_per_eV_per_atom": 0.69, "unenhanced_sommerfeld_coefficient_mJ_per_K2_per_mol_of_atoms": 1.62, "density_g_per_cm3": 8.5, "volume_Å3_per_atom": 13.36, "magnetic_order": "none", "formation_energy_with_spin_orbit_eV_per_atom": -0.397, "band_gap_with_spin_orbit_eV": 0.0, "states_at_fermi_level_with_spin_orbit_per_eV_per_atom": 0.7, "dimensions_of_bonding": 3, "is_polar": false, "nearest_neighbours_Å": {"Si–Si": 2.37, "V–Si": 2.45, "W–Si": 2.53}, "neighbours": {"V": "6 Si (2 at 2.45 and 4 at 2.52 Å), 4 W at 2.89 Å and 3 V (1 at 3.06 and 2 at 3.22 Å)", "W": "4 Si at 2.53 Å, 8 V at 2.89 Å and 2 W at 3.22 Å", "Si": "1 Si at 2.37 Å, 6 V (2 at 2.45 and 4 at 2.52 Å) and 2 W at 2.53 Å"}, "lowest_mixture_of_other_formulas": [{"formula": "V3W2Si3", "space_group": "Ibam", "share_of_atoms": 0.686, "formation_energy_eV_per_atom": -0.484, "structure_is_by_analogy": true}, {"formula": "V5Si3", "space_group": "I4/mcm", "share_of_atoms": 0.229, "formation_energy_eV_per_atom": -0.622, "structure_is_from": "the Materials Project"}, {"formula": "WSi2", "space_group": "I4/mmm", "share_of_atoms": 0.086, "formation_energy_eV_per_atom": -0.312, "structure_is_from": "the Materials Project"}], "energy_above_that_mixture_meV_per_atom": 97}, "structure": {"cell": {"a": 6.443, "c": 3.219}, "sites": [["V", "4g", 0.1679, 0.6679, 0], ["W", "2b", 0, 0, 0.5], ["Si", "4h", 0.37, 0.87, 0.5]], "relaxed_in": "r²SCAN", "before_relaxation": {"source": "a calculated one from the Alexandria database", "space_group": "P4/mbm", "cell": {"a": 6.491, "c": 3.232}, "sites": [["V", "4g", 0.1671, 0.6671, 0], ["W", "2b", 0, 0, 0.5], ["Si", "4h", 0.3695, 0.8695, 0.5]]}}, "notes_on_the_results": {"notes": ["No lower state came from starting with parallel or opposed spins."]}, "run_times": {"relaxation_and_ground_state": ["The learned potential PET-OMat, first guess at the structure, which DFT may not use (10 atoms): 11 s on 4 vCPUs (AMD EPYC).", "r²SCAN single point, 12 runs: from 8 s (10 atoms, 224 k-points, light settings) to 45 s (10 atoms, 224 k-points, spin-polarised, light settings) on 4 vCPUs (Intel Xeon), summing to 4.5 min.", "r²SCAN single point (20 atoms, 160 k-points, spin-polarised, light settings): 17 s on 16 vCPUs (Intel Xeon).", "r²SCAN relaxation (10 atoms, 256 k-points, 5 steps): 24 s on 4 vCPUs (Intel Xeon).", "r²SCAN relaxation (10 atoms, 648 k-points, 5 steps): 12 s on 16 vCPUs (Intel Xeon).", "r²SCAN single point with band energies (10 atoms, 350 k-points, bands at 169 k-points): 6 s on 16 vCPUs (AMD EPYC).", "r²SCAN single point with density of states (10 atoms, 225 k-points, 1,800-point k-mesh for the density of states): 5 s on 16 vCPUs (AMD EPYC).", "r²SCAN+SOC single point with density of states (10 atoms, 225 k-points, 1,800-point k-mesh for the density of states): 32 s on 16 vCPUs (Intel Xeon).", "Together these used 40 vCPU-minutes."]}}